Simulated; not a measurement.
{"formula": "Na5Nd4Ge4O16F", "space_group": "I-4", "property": "dielectric response", "method": {"name": "r²SCAN perturbation theory, at 0 K", "program": "our DFT code", "known_error": "In our tests against measurements, in r²SCAN, electronic permittivities of main-group and closed-shell compounds were typically 4% too high (65 crystals), and static ones under 20 were 4% off (85, mostly measured at room temperature); in oxides with 4f in the core, three electronic ones were within 7% and four static ones under 30 were 1 to 22% off."}, "notes": ["The indices and the reflectance, at normal incidence, hold well below the gap and above the vibrations, and the polarisability is by Clausius and Mossotti's relation. A single permittivity is a mean over directions, and the single index and the reflectance follow from the mean electronic permittivity. The principal indices are listed lowest first, and the birefringence is their spread.", "Tensors have x along a and y in the plane of a and b, and a Born tensor is that of the atom at its site's listed position, with a row for each direction of the field. An element's sites are numbered in the structure's order.", "The listed frequencies are harmonic, at Γ and transverse, with each degenerate set given once. Stability away from Γ wasn't calculated.", "The static permittivity is for a cell that keeps its shape, so it leaves out any part from a piezoelectric strain.", "The remaining notes are on the crystal's structure and ground state.", "Nd is calculated as trivalent, with its 4f electrons held in the core, so their moment and levels are left out. Its PAW file is pslibrary's, regenerated with an added f projector that was set by agreement with VASP.", "The gap in r²SCAN is usually too narrow, but the 4f levels that are left out, above all Pr's and Tb's, can really lie inside a wide gap, and make the real one narrower still."], "structure": {"cell": {"a": 12.043, "c": 5.692}, "sites": [["Na", "2a", 0, 0, 0], ["Na", "8g", 0.0873, 0.3953, 0.4749], ["Nd", "8g", 0.1156, 0.8182, 0.4741], ["Ge", "8g", 0.1026, 0.2479, 0.9894], ["O", "8g", 0.0345, 0.2167, 0.7249], ["O", "8g", 0.0463, 0.1731, 0.2234], ["O", "8g", 0.1071, 0.3912, 0.0412], ["O", "8g", 0.2044, 0.7603, 0.078], ["F", "2b", 0, 0, 0.5]], "relaxed_in": "r²SCAN", "starting_structure": "a calculated one from the Materials Project"}, "values": {"static_permittivity": 12.9, "electronic_permittivity": 3.19, "ionic_permittivity": 9.71, "refractive_index": 1.79, "principal_refractive_indices": [1.776, 1.776, 1.803], "birefringence": 0.027, "reflectance_below_the_gap": 0.079, "electronic_polarisability_Å3_per_formula_unit": 41.5, "static_permittivity_tensor": [[11.1, 0, 0], [0, 11.1, 0], [0, 0, 16.4]], "electronic_permittivity_tensor": [[3.15, 0, 0], [0, 3.15, 0], [0, 0, 3.25]], "born_charges_e": [{"site": "Na1", "mean": 1.12, "tensor": [[1.13, 0.03, 0], [-0.03, 1.13, 0], [0, 0, 1.11]]}, {"site": "Na2", "mean": 1.15, "tensor": [[1.21, 0.05, -0.01], [0.06, 1.18, 0.01], [-0.02, 0, 1.07]]}, {"site": "Nd", "mean": 3.84, "tensor": [[4.28, -0.19, -0.19], [-0.16, 3.47, -0.02], [-0.14, -0.09, 3.77]]}, {"site": "Ge", "mean": 2.98, "tensor": [[2.83, 0.43, 0.02], [0.38, 2.65, 0.15], [-0.09, -0.04, 3.47]]}, {"site": "O1", "mean": -2.1, "tensor": [[-2.4, -0.02, -0.64], [-0.03, -1.35, -0.45], [-0.54, -0.44, -2.54]]}, {"site": "O2", "mean": -2.03, "tensor": [[-2.2, -0.16, 0.38], [-0.08, -1.37, 0.4], [0.38, 0.46, -2.52]]}, {"site": "O3", "mean": -1.79, "tensor": [[-1.91, -0.13, 0], [-0.15, -2.1, -0.12], [0.02, -0.16, -1.35]]}, {"site": "O4", "mean": -1.97, "tensor": [[-1.89, 0.3, 0.42], [0.24, -2.07, 0.04], [0.44, -0.02, -1.93]]}, {"site": "F", "mean": -1.49, "tensor": [[-1.75, -0.07, 0], [0.07, -1.75, 0], [0, 0, -0.97]]}], "infrared_active_frequencies_cm-1": [51, 77, 102, 105, 107, 126, 133, 137, 144, 150, 154, 165, 171, 174, 185, 190, 193, 195, 206, 210, 238, 244, 246, 265, 266, 278, 320, 330, 331, 347, 358, 364, 389, 412, 473, 484, 694, 699, 739, 739, 748, 750, 799, 810], "permittivity_that_each_adds": [1.35, 0.33, 0.24, 0.07, 0.56, 0.07, 0.01, 0.83, 0.73, 0.05, 0.0, 0.04, 0.06, 0.28, 0.1, 0.53, 1.04, 0.29, 0.39, 0.01, 0.02, 0.29, 0.24, 0.0, 0.02, 0.23, 0.08, 0.0, 0.07, 0.02, 0.13, 0.87, 0.1, 0.13, 0.01, 0.02, 0.0, 0.16, 0.0, 0.01, 0.21, 0.05, 0.05, 0.0], "other_optical_frequencies_cm-1": [93, 108, 122, 138, 146, 160, 165, 173, 198, 214, 217, 282, 327, 350, 365, 399, 414, 683, 739, 760, 800], "highest_polar_longitudinal_frequency_cm-1": 838}, "ground_state": {"method": "r²SCAN", "program": "our DFT code", "energy_above_hull_meV_per_atom": 4, "magnetic_order_without_4f_moments": "none"}, "notes_on_the_results": {"notes": ["Of the 9.71 that the ions add to the mean permittivity, 1.35 comes from the vibration at 51 cm⁻¹ (kinetic energy 55% Na, 16% O, 11% Nd and 10% Ge), 1.04 from that at 193 cm⁻¹ (49% O, 29% Na and 14% Nd) and 0.87 from that at 364 cm⁻¹ (78% O and 19% Ge). The polar vibrations' mean frequency, weighted by what each adds and taken over inverse squares, is 107 cm⁻¹.", "The lowest optical vibration's kinetic energy is 55% Na, 16% O, 11% Nd and 10% Ge, and the highest one's 94% O."]}, "run_times": {"this_property": ["Our DFT code, r²SCAN DFPT Γ-point phonons, permittivity and Born charges with their ground state (30 atoms, 24 k-points, 24-point k-mesh for the field's response in a reduced basis): 31 min on 16 vCPUs (Intel Xeon)."]}}